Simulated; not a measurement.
{"formula": "CsGaHP3O10", "space_group": "C2", "property": "phonon spectrum", "method": {"name": "harmonic phonons by finite displacements in r²SCAN", "program": "Our DFT code for the forces and phonopy 4.13 for the interpolation, with our own scripts for the force constants and sums", "known_error": "In our tests of r²SCAN, 11 of 136 crystals with a measured structure had an imaginary mode, and in 7 crystals whose lowest mode was at 20i to 73i cm⁻¹, VASP's lay within 9 cm⁻¹ of it."}, "notes": ["The force constants are from frozen waves at 6 distinct wavevectors, on a superlattice that is at least 12 Å across.", "The LO–TO splitting is from Born charges and ε∞ found by perturbation theory in our DFT code with r²SCAN.", "The optical frequencies at Γ are without the shift of the longitudinal modes.", "The zone's boundary is listed only where a wave doubles the cell.", "The dispersion's lines are in the reciprocal axes of the conventional cell, and run from Γ up to the wave that doubles the primitive cell. A point with * is interpolated, which is least sure for the lowest branches, and can make a real mode imaginary. At ζ = 0 the longitudinal modes have their shift for that direction.", "A negative frequency is an imaginary one.", "Wavevectors q are in the reciprocal axes of the conventional cell.", "The remaining notes are on the crystal's structure and ground state.", "The gap in r²SCAN is typically 20 to 30% too narrow, by our tests."], "caution": "Some of these results are doubtful; see the notes after them.", "values": {"has_imaginary_modes": true, "most_imaginary_frequency_cm-1": -385, "most_imaginary_at": "Γ", "highest_frequency_cm-1": 1379, "optical_frequencies_at_gamma_cm-1": [-385, 34, 66, 82, 85, 116, 142, 177, 181, 185, 208, 216, 216, 295, 299, 301, 321, 356, 374, 382, 407, 446, 468, 489, 511, 526, 538, 597, 599, 616, 670, 716, 767, 925, 970, 1035, 1042, 1122, 1146, 1170, 1204, 1230, 1245, 1294, 1346], "highest_longitudinal_frequency_at_gamma_cm-1": 1379, "frequencies_at_zone_boundary_cm-1": {"q = (1, 0, 0)": [-334, 23, 46, 64, 66, 87, 104, 130, 151, 173, 176, 179, 198, 214, 237, 254, 271, 295, 295, 309, 343, 368, 381, 403, 432, 462, 494, 530, 557, 560, 596, 604, 620, 679, 715, 770, 954, 985, 1041, 1046, 1128, 1128, 1187, 1204, 1245, 1273, 1300, 1351], "q = (1/2, 1/2, 0)": [-306, 28, 51, 58, 67, 76, 79, 121, 145, 149, 169, 185, 193, 200, 227, 254, 279, 301, 302, 316, 354, 367, 391, 398, 441, 457, 496, 517, 534, 573, 594, 605, 623, 673, 716, 770, 947, 985, 1034, 1051, 1123, 1158, 1200, 1209, 1232, 1255, 1300, 1354], "q = (0, 0, 1/2)": [-230, 26, 62, 65, 73, 87, 118, 120, 124, 148, 175, 181, 193, 201, 228, 260, 260, 289, 302, 314, 335, 373, 378, 424, 442, 464, 490, 513, 538, 564, 585, 616, 649, 678, 715, 769, 951, 994, 1021, 1067, 1119, 1138, 1171, 1203, 1254, 1261, 1337, 1347], "q = (1, 0, 1/2)": [-193, 26, 28, 35, 62, 65, 89, 122, 167, 170, 184, 198, 205, 214, 228, 249, 286, 289, 311, 327, 341, 373, 387, 426, 446, 464, 489, 493, 545, 556, 585, 622, 674, 681, 728, 778, 921, 998, 1024, 1069, 1120, 1131, 1147, 1187, 1248, 1298, 1334, 1352], "q = (1/2, 1/2, 1/2)": [-172, 28, 32, 60, 79, 102, 115, 125, 140, 150, 171, 185, 197, 216, 233, 252, 284, 296, 303, 327, 355, 361, 374, 427, 451, 457, 488, 511, 537, 560, 583, 616, 662, 682, 714, 777, 923, 999, 1026, 1065, 1120, 1141, 1163, 1193, 1250, 1279, 1332, 1359]}, "dispersion_cm-1": {"(ζ, 0, 0)": {"ζ = 0": [-233, 0, 0, 0, 38, 73, 82, 86, 122, 142, 177, 181, 193, 208, 216, 234, 296, 299, 309, 321, 357, 374, 390, 407, 449, 468, 495, 511, 538, 574, 599, 613, 620, 670, 716, 767, 970, 973, 1035, 1053, 1122, 1146, 1202, 1229, 1230, 1259, 1299, 1346], "ζ = 1/2*": [-272, 28, 52, 57, 75, 77, 98, 113, 120, 160, 173, 184, 192, 214, 226, 242, 287, 294, 311, 317, 359, 363, 390, 398, 441, 458, 498, 519, 543, 571, 593, 613, 623, 674, 715, 769, 965, 978, 1033, 1052, 1122, 1144, 1195, 1208, 1239, 1263, 1300, 1348], "ζ = 1": [-334, 23, 46, 64, 66, 87, 104, 130, 151, 173, 176, 179, 198, 214, 237, 254, 271, 295, 295, 309, 343, 368, 381, 403, 432, 462, 494, 530, 557, 560, 596, 604, 620, 679, 715, 770, 954, 985, 1041, 1046, 1128, 1128, 1187, 1204, 1245, 1273, 1300, 1351]}, "(0, ζ, 0)": {"ζ = 0": [-385, 0, 0, 0, 34, 66, 85, 88, 116, 145, 177, 184, 185, 208, 215, 230, 295, 300, 301, 328, 356, 374, 382, 418, 446, 468, 489, 516, 526, 559, 597, 602, 616, 674, 716, 767, 925, 991, 1035, 1042, 1122, 1169, 1204, 1209, 1230, 1245, 1294, 1359], "ζ = 1/2*": [-362, 22, 40, 52, 71, 79, 99, 103, 123, 160, 168, 190, 192, 207, 231, 232, 281, 297, 306, 321, 347, 372, 381, 409, 440, 463, 492, 524, 539, 559, 600, 601, 618, 676, 716, 768, 937, 987, 1039, 1045, 1125, 1152, 1194, 1204, 1246, 1254, 1298, 1357], "ζ = 1": [-334, 23, 46, 64, 66, 87, 104, 130, 151, 173, 176, 179, 198, 214, 237, 254, 271, 295, 295, 309, 343, 368, 381, 403, 432, 462, 494, 530, 557, 560, 596, 604, 620, 679, 715, 770, 954, 985, 1041, 1046, 1128, 1128, 1187, 1204, 1245, 1273, 1300, 1351]}, "(0, 0, ζ)": {"ζ = 0": [-233, 0, 0, 0, 35, 76, 82, 85, 117, 142, 177, 181, 193, 208, 216, 239, 296, 299, 321, 329, 357, 374, 383, 407, 447, 468, 490, 511, 538, 548, 599, 613, 648, 670, 716, 772, 970, 973, 1035, 1042, 1122, 1146, 1170, 1227, 1230, 1259, 1332, 1346], "ζ = 1/4*": [-232, 27, 41, 58, 62, 80, 92, 95, 128, 144, 178, 180, 191, 209, 227, 234, 283, 294, 313, 332, 338, 364, 384, 423, 440, 466, 490, 515, 531, 562, 591, 615, 647, 675, 716, 770, 957, 987, 1025, 1056, 1121, 1142, 1170, 1210, 1247, 1260, 1334, 1347], "ζ = 1/2": [-230, 26, 62, 65, 73, 87, 118, 120, 124, 148, 175, 181, 193, 201, 228, 260, 260, 289, 302, 314, 335, 373, 378, 424, 442, 464, 490, 513, 538, 564, 585, 616, 649, 678, 715, 769, 951, 994, 1021, 1067, 1119, 1138, 1171, 1203, 1254, 1261, 1337, 1347]}}, "density_of_states": {"bin_width_cm-1": 100, "percent_of_modes": [11, 14, 10, 11, 8, 8, 6, 4, 0, 4, 4, 7, 5, 4], "percent_imaginary": 2.1}, "mean_frequency_cm-1": null, "zero_point_energy_meV_per_atom": null, "vibrational_entropy_J_per_K_mol_atoms": null, "isochoric_heat_capacity_J_per_K_mol_atoms": null}, "structure": {"cell": {"a": 9.066, "b": 8.756, "c": 6.23, "beta": 111.88}, "sites": [["Cs", "2a", 0, 0, 0], ["Ga", "2b", 0, 0.6645, 0.5], ["H", "2b", 0, 0.2541, 0.5], ["P", "2a", 0, 0.5678, 0], ["P", "4c", 0.1819, 0.3831, 0.3946], ["O", "4c", 0.0517, 0.6603, 0.8383], ["O", "4c", 0.0596, 0.2568, 0.3579], ["O", "4c", 0.1431, 0.4581, 0.1384], ["O", "4c", 0.1494, 0.8297, 0.534], ["O", "4c", 0.1658, 0.5103, 0.5495]], "relaxed_in": "r²SCAN", "starting_structure": "a measured one from the Crystallography Open Database"}, "ground_state": {"method": "r²SCAN", "program": "our DFT code", "energy_above_hull_meV_per_atom": 0, "magnetic_order": "none"}, "notes_on_the_results": {"notes": ["There are imaginary modes at 6 of the 6 wavevectors that were calculated. The lowest calculated mode is 385i cm⁻¹ at Γ. It has 56% of its kinetic energy on H, 30% on P and 15% on O. H moves furthest. So the crystal would distort at 0 K, unless zero-point motion prevents it. Heat can make such a structure stable, which harmonic phonons can't show.", "The sums over the modes don't count as values, since they need every mode to be real. With every imaginary mode, which is 2.1% of all, taken as a real one of the same size, the sums over the zone give a mean frequency of 539 cm⁻¹, a zero-point energy of 100.3 meV per atom, and at 298 K an entropy of 17.4 and a heat capacity of 15.4 J/(K·mol of atoms). The lowest gap in the spectrum runs from 479 to 487 cm⁻¹."]}, "run_times": {"this_property": ["Our DFT code, r²SCAN single point, 53 runs (16 atoms, 4×4×4 k-mesh): 17 to 24 s each on 4 vCPUs (AMD EPYC), summing to 17 min.", "Our DFT code, r²SCAN single point, 170 runs (32 atoms, 32 k-points): 8 to 19 s each on 16 vCPUs (AMD EPYC), summing to 34 min.", "Our DFT code, r²SCAN DFPT permittivity and Born charges with their ground state (16 atoms, 45 k-points, further k-points of its own for the field's response): 14 s on 16 vCPUs (AMD EPYC).", "phonopy, phonon spectrum and thermal properties from given force constants (16 atoms): 6 s on 4 vCPUs (AMD EPYC).", "phonopy, phonon density of states from given force constants (16 atoms): 3 s on 4 vCPUs (AMD EPYC).", "phonopy, phonon dispersion from given force constants (16 atoms): 2 s on 4 vCPUs (AMD EPYC).", "Together these used 10 vCPU-hours."]}}